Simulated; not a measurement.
{"material": "monolayer ZrSe₂ on 1T-TaS₂", "family": "contacts to monolayer semiconductors", "design": {"channel": "ZrSe2", "contact": "1T-TaS2", "face": null}, "system": "monolayer ZrSe₂ on 1T-TaS₂", "channel": "ZrSe₂", "contact": "1T-TaS₂", "contact_structure": "1T", "contact_face": "(0001)", "method": "One unstrained sheet on a slab of the contact, relaxed in r²SCAN+rVV10 by our DFT code, with 0.1 eV of Gaussian smearing, from a structure that the learned potential PET-MAD had chosen and relaxed. The Fermi level and the electrostatic potential are from r²SCAN+rVV10 single points in our DFT code. The work of separation is from r²SCAN+rVV10 single points on the whole and its two parts, in our DFT code. The free sheet's HSE06 band edges, from our DFT code, with corrections for spin–orbit coupling and the k-mesh from r²SCAN+rVV10 in VASP 6.6.1 (our patched build), are placed by the electrostatic potential at the sheet's innermost atoms. The values are the cells' weighted mean. The contact's top face has distorted and its underside hasn't, so the change in the vacuum level is counted from that top face, with the sheet removed and the contact's atoms left in place. That face's work function is from a single point on each bare slab, in r²SCAN+rVV10 in our DFT code, and wasn't checked against experiment.", "check_against_measurements": {"summary": "Against published spectra of 18 monolayers on clean conductors (such as those of Bruix et al.), hole barriers were 0.20 eV off (root mean square, and 0.64 at worst), and the change from one channel to another 0.13 eV off, while three monolayer transistors' electron barriers (Xing et al. and Liu et al.) were 0.16 to 0.63 eV under the calculated ones. The change from one contact to another is much less sure: in those spectra it was 0.23 eV off, no better than predicting no change (0.20), and in devices, mostly of thicker flakes that were calculated as one sheet, it was 0.34 eV off against 0.42, a gain that rests on one laboratory's series, with only 5 of 14 large calculated changes measured at half their size or more. One more measured contact gave no result, as its relaxation didn't settle. A later comparison, with one spectrum each of MoSSe, WSSe, PtTe₂, phosphorene, arsenene and PbI₂ (such as that of Sakano et al.), was worse: their hole barriers were 0.38 eV off (0.73 for phosphorene), and a change of channel 0.41 eV, against 0.73 for predicting none. Beyond those, only the dichalcogenides of Mo and W, PtSe₂, InSe and GaSe were compared. The other properties, the metallic compounds and most of the other contacts weren't.", "properties": {"electron barrier": {"bar": "missed, with an error of 0.23 eV in a change of contact in spectra, against 0.20 for predicting no change, though it met the bar in devices and, over all the spectra, for a change of channel", "least_change_taken_as_resolved": "0.45 eV"}, "hole barrier": {"bar": "missed, with an error of 0.23 eV in a change of contact in spectra, against 0.20 for predicting no change, though it met the bar in devices and, over all the spectra, for a change of channel", "least_change_taken_as_resolved": "0.45 eV"}}, "failed": {"a barrier's change between two contacts, against spectra": "an error in a change of 0.23 eV, against a bar of 0.40 and 0.20 for predicting no change, though it beat that against devices"}}, "limits": "This is an ideal, clean and static contact to an undoped sheet, unlike a metal that is evaporated straight onto one. The free sheet's edges are moved rigidly, which leaves out the contact's screening of the gap and the mixing of their states. Barriers read from transistors can be far lower. Only pure Fe, Co and Ni have spin, and no charge density wave is looked for, though a contact's free top layer can relax into one. The sheet can shift one thin slab's work function by up to about 0.3 eV.", "definitions": "The electron barrier is the sheet's conduction edge less the Fermi level, and the hole barrier the Fermi level less its valence edge. The spacing is between the two facing planes of atoms. The work of separation parts the two without letting either relax.", "free_sheet": {"structure": "1T", "lattice_A": [3.792, 3.792], "ionisation_energy_eV": 6.015, "electron_affinity_eV": 4.972}, "values": {"electron_barrier_eV": 0.373, "hole_barrier_eV": 0.67, "work_function_of_slab_underside_eV": 5.179, "work_function_of_bare_top_face_eV": 5.33, "vacuum_level_change_on_adding_sheet_eV": 0.003, "rigid_work_of_separation_J_per_m2": 0.275, "spacing_between_outer_planes_A": 3.258}, "cells": [{"contact_thickness": "2 layers", "contact_strains": [-0.0063, -0.0063], "area_A2": 87.18, "weight": 0.714, "values": {"electron_barrier_eV": 0.373, "hole_barrier_eV": 0.67, "work_function_of_slab_underside_eV": 5.172, "work_function_of_bare_top_face_eV": 5.336, "vacuum_level_change_on_adding_sheet_eV": -0.005, "rigid_work_of_separation_J_per_m2": 0.277, "spacing_between_outer_planes_A": 3.255}, "largest_force_eV_per_A": 0.017, "structure_from_learned_potential": {"cell_A": [[-1.896, 9.853, 0.0], [-7.585, -6.568, 0.0], [0.0, 0.0, 29.775]], "symbols": ["Zr", "Se", "Se", "Zr", "Se", "Se", "Zr", "Se", "Se", "Zr", "Se", "Se", "Zr", "Se", "Se", "Zr", "Se", "Se", "Zr", "Se", "Se", "S", "S", "S", "S", "S", "S", "S", "S", "S", "Ta", "Ta", "Ta", "Ta", "Ta", "Ta", "Ta", "Ta", "Ta", "S", "S", "S", "S", "S", "S", "S", "S", "S", "S", "S", "S", "S", "S", "S", "S", "S", "S", "Ta", "Ta", "Ta", "Ta", "Ta", "Ta", "Ta", "Ta", "Ta", "S", "S", "S", "S", "S", "S", "S", "S", "S"], "positions_A": [[-8.935, 1.242, 21.214], [-8.93, 3.442, 22.77], [-7.042, 2.338, 19.647], [-10.829, 4.529, 21.212], [-10.827, 6.724, 22.773], [-8.928, 5.625, 19.64], [-7.037, 4.527, 21.204], [-7.033, 6.72, 22.772], [-5.136, 5.63, 19.636], [-8.931, 7.809, 21.215], [-8.93, 10.008, 22.775], [-7.029, 8.915, 19.65], [-3.248, 4.53, 21.213], [-3.244, 6.725, 22.776], [-1.344, 5.62, 19.652], [-5.141, 7.812, 21.21], [-5.138, 10.01, 22.772], [-3.244, 8.911, 19.645], [-7.038, 11.097, 21.212], [-7.038, 13.294, 22.772], [-5.138, 12.203, 19.646], [-1.3, 6.565, 16.249], [-3.806, 4.373, 16.293], [-0.667, 3.279, 16.325], [-6.321, 2.192, 16.205], [-3.176, 1.086, 16.304], [-0.02, 0.001, 16.327], [-5.706, -1.099, 16.185], [-4.435, 7.655, 16.262], [-6.965, 5.468, 16.224], [-1.917, 4.666, 14.736], [-4.321, 2.556, 14.728], [-1.274, 1.454, 14.746], [-7.048, 0.38, 14.749], [-3.703, -0.686, 14.729], [-2.539, 8.105, 14.738], [-6.452, -2.984, 14.747], [-4.998, 5.816, 14.718], [-7.709, 3.638, 14.745], [-7.599, -1.465, 13.212], [-2.517, 2.905, 13.16], [-6.963, -4.753, 13.172], [-5.064, 0.726, 13.248], [-1.892, -0.362, 13.163], [-8.229, 1.826, 13.178], [-4.438, -2.563, 13.273], [-3.148, 6.206, 13.223], [-5.698, 4.0, 13.254], [-1.264, 6.568, 10.051], [-3.792, 4.379, 10.051], [-0.632, 3.284, 10.051], [-6.32, 2.19, 10.051], [-3.16, 1.095, 10.051], [0.0, 0.0, 10.051], [-5.688, -1.095, 10.051], [-4.424, 7.663, 10.051], [-6.953, 5.474, 10.051], [-1.896, 4.744, 8.531], [-4.424, 2.554, 8.531], [-1.264, 1.46, 8.531], [-6.953, 0.365, 8.531], [-3.792, -0.73, 8.531], [-2.528, 8.028, 8.531], [-6.32, -2.919, 8.531], [-5.056, 5.839, 8.531], [-7.585, 3.649, 8.531], [-7.585, -1.46, 7.0], [-2.528, 2.919, 7.0], [-6.953, -4.744, 7.0], [-5.056, 0.73, 7.0], [-1.896, -0.365, 7.0], [-8.217, 1.825, 7.0], [-4.424, -2.554, 7.0], [-3.16, 6.204, 7.0], [-5.688, 4.014, 7.0]]}, "structure_after_dft": {"cell_A": [[-1.896, 9.853, 0.0], [-7.585, -6.568, 0.0], [0.0, 0.0, 29.775]], "symbols": ["Zr", "Se", "Se", "Zr", "Se", "Se", "Zr", "Se", "Se", "Zr", "Se", "Se", "Zr", "Se", "Se", "Zr", "Se", "Se", "Zr", "Se", "Se", "S", "S", "S", "S", "S", "S", "S", "S", "S", "Ta", "Ta", "Ta", "Ta", "Ta", "Ta", "Ta", "Ta", "Ta", "S", "S", "S", "S", "S", "S", "S", "S", "S", "S", "S", "S", "S", "S", "S", "S", "S", "S", "Ta", "Ta", "Ta", "Ta", "Ta", "Ta", "Ta", "Ta", "Ta", "S", "S", "S", "S", "S", "S", "S", "S", "S"], "positions_A": [[-8.931, 1.257, 21.033], [-8.932, 3.443, 22.601], [-7.04, 2.352, 19.474], [-10.824, 4.54, 21.033], [-10.819, 6.728, 22.603], [-8.924, 5.629, 19.466], [-7.031, 4.538, 21.038], [-7.034, 6.727, 22.604], [-5.135, 5.636, 19.47], [-8.928, 7.822, 21.034], [-8.931, 10.013, 22.598], [-7.024, 8.923, 19.477], [-3.239, 4.544, 21.046], [-3.239, 6.733, 22.608], [-1.345, 5.625, 19.472], [-5.138, 7.822, 21.043], [-5.135, 10.018, 22.603], [-3.246, 8.918, 19.468], [-7.031, 11.109, 21.039], [-7.033, 13.298, 22.607], [-5.137, 12.214, 19.475], [-1.302, 6.562, 16.13], [-3.798, 4.366, 16.208], [-0.652, 3.266, 16.319], [-6.31, 2.212, 16.121], [-3.15, 1.078, 16.306], [-0.013, 0.009, 16.328], [-5.682, -1.127, 16.116], [-4.432, 7.656, 16.207], [-6.963, 5.469, 16.212], [-1.867, 4.568, 14.691], [-4.26, 2.484, 14.69], [-1.261, 1.451, 14.703], [-6.967, 0.364, 14.72], [-3.672, -0.631, 14.685], [-2.563, 8.204, 14.698], [-6.468, -3.045, 14.693], [-5.066, 5.828, 14.647], [-7.762, 3.701, 14.694], [-7.595, -1.472, 13.167], [-2.516, 2.895, 13.082], [-6.982, -4.756, 13.076], [-5.058, 0.723, 13.166], [-1.896, -0.35, 13.082], [-8.231, 1.826, 13.166], [-4.456, -2.543, 13.24], [-3.136, 6.207, 13.248], [-5.705, 3.974, 13.244], [-1.264, 6.568, 10.237], [-3.792, 4.379, 10.237], [-0.632, 3.284, 10.237], [-6.32, 2.19, 10.237], [-3.16, 1.095, 10.237], [0.0, 0.0, 10.237], [-5.688, -1.095, 10.237], [-4.424, 7.663, 10.237], [-6.953, 5.474, 10.237], [-1.896, 4.744, 8.71], [-4.424, 2.554, 8.71], [-1.264, 1.46, 8.71], [-6.953, 0.365, 8.71], [-3.792, -0.73, 8.71], [-2.528, 8.028, 8.71], [-6.32, -2.919, 8.71], [-5.056, 5.839, 8.71], [-7.585, 3.649, 8.71], [-7.585, -1.46, 7.179], [-2.528, 2.919, 7.179], [-6.953, -4.744, 7.179], [-5.056, 0.73, 7.179], [-1.896, -0.365, 7.179], [-8.217, 1.825, 7.179], [-4.424, -2.554, 7.179], [-3.16, 6.204, 7.179], [-5.688, 4.014, 7.179]]}}, {"contact_thickness": "2 layers", "contact_strains": [0.0157, 0.0157], "area_A2": 161.91, "weight": 0.286, "values": {"electron_barrier_eV": 0.372, "hole_barrier_eV": 0.67, "work_function_of_slab_underside_eV": 5.196, "work_function_of_bare_top_face_eV": 5.315, "vacuum_level_change_on_adding_sheet_eV": 0.02, "rigid_work_of_separation_J_per_m2": 0.268, "spacing_between_outer_planes_A": 3.264}, "largest_force_eV_per_A": 0.038, "structure_from_learned_potential": {"cell_A": [[-3.792, 13.137, 0.0], [-9.481, -9.853, 0.0], [0.0, 0.0, 29.69]], "symbols": ["Zr", "Se", "Se", "Zr", "Se", "Se", "Zr", "Se", "Se", "Zr", "Se", "Se", "Zr", "Se", "Se", "Zr", "Se", "Se", "Zr", "Se", "Se", "Zr", "Se", "Se", "Zr", "Se", "Se", "Zr", "Se", "Se", "Zr", "Se", "Se", "Zr", "Se", "Se", "Zr", "Se", "Se", "S", "S", "S", "S", "S", "S", "S", "S", "S", "S", "S", "S", "S", "S", "S", "S", "Ta", "Ta", "Ta", "Ta", "Ta", "Ta", "Ta", "Ta", "Ta", "Ta", "Ta", "Ta", "Ta", "Ta", "Ta", "Ta", "S", "S", "S", "S", "S", "S", "S", "S", "S", "S", "S", "S", "S", "S", "S", "S", "S", "S", "S", "S", "S", "S", "S", "S", "S", "S", "S", "S", "S", "S", "S", "S", "Ta", "Ta", "Ta", "Ta", "Ta", "Ta", "Ta", "Ta", "Ta", "Ta", "Ta", "Ta", "Ta", "Ta", "Ta", "Ta", "S", "S", "S", "S", "S", "S", "S", "S", "S", "S", "S", "S", "S", "S", "S", "S"], "positions_A": [[-12.134, 1.448, 21.119], [-12.139, 3.646, 22.683], [-10.237, 2.554, 19.562], [-14.034, 4.735, 21.114], [-14.03, 6.932, 22.675], [-12.133, 5.832, 19.552], [-15.925, 8.021, 21.112], [-15.92, 10.215, 22.676], [-14.017, 9.116, 19.546], [-10.243, 4.736, 21.129], [-10.241, 6.932, 22.69], [-8.35, 5.845, 19.565], [-12.133, 8.02, 21.118], [-12.131, 10.217, 22.68], [-10.226, 9.122, 19.56], [-14.026, 11.304, 21.116], [-14.027, 13.5, 22.682], [-12.123, 12.409, 19.556], [-8.342, 8.022, 21.138], [-8.338, 10.224, 22.687], [-6.447, 9.112, 19.556], [-10.237, 11.309, 21.121], [-10.232, 13.506, 22.681], [-8.336, 12.406, 19.549], [-12.135, 14.593, 21.122], [-12.129, 16.788, 22.684], [-10.237, 15.7, 19.553], [-4.547, 8.02, 21.116], [-4.547, 10.216, 22.681], [-2.644, 9.116, 19.554], [-6.446, 11.302, 21.118], [-6.445, 13.503, 22.676], [-4.551, 12.397, 19.551], [-8.342, 14.592, 21.114], [-8.336, 16.789, 22.674], [-6.444, 15.69, 19.543], [-10.24, 17.878, 21.117], [-10.228, 20.07, 22.685], [-8.337, 18.976, 19.545], [-2.87, 9.834, 16.043], [-5.254, 7.418, 16.163], [-1.861, 6.529, 16.137], [-7.54, 4.962, 16.25], [-4.324, 4.035, 16.219], [-0.958, 3.373, 16.221], [-9.947, 2.509, 16.035], [-6.607, 1.691, 16.121], [-3.214, 0.795, 16.22], [-0.034, -0.003, 16.12], [-8.964, -0.831, 16.047], [-5.688, -1.696, 16.165], [-2.415, -2.457, 16.257], [-8.034, -4.145, 16.27], [-4.736, -4.928, 16.259], [-7.044, -7.364, 16.153], [-3.374, 7.685, 14.711], [-5.672, 5.47, 14.679], [-2.576, 4.593, 14.712], [-7.986, 3.259, 14.628], [-4.576, 2.025, 14.703], [-1.36, 1.583, 14.702], [-10.418, 0.548, 14.634], [-6.856, -0.205, 14.706], [-3.8, -1.076, 14.687], [-4.512, 11.144, 14.638], [-9.284, -2.914, 14.645], [-6.21, -3.772, 14.675], [-6.796, 8.893, 14.672], [-8.525, -6.017, 14.685], [-8.786, 6.358, 14.667], [-11.548, 4.014, 14.698], [-10.893, -1.427, 13.266], [-3.803, 5.974, 13.1], [-9.992, -4.682, 13.205], [-6.093, 3.531, 13.196], [-2.833, 2.74, 13.129], [-9.024, -7.882, 13.097], [-8.474, 1.123, 13.256], [-5.153, 0.271, 13.092], [-1.894, -0.49, 13.202], [-11.895, 1.941, 13.262], [-7.515, -2.198, 13.221], [-4.34, -2.989, 13.163], [-4.767, 9.253, 13.222], [-6.601, -5.557, 13.159], [-7.031, 6.904, 13.154], [-9.492, 4.436, 13.208], [-2.844, 9.853, 9.976], [-5.214, 7.39, 9.976], [-1.896, 6.568, 9.976], [-7.585, 4.926, 9.976], [-4.266, 4.105, 9.976], [-0.948, 3.284, 9.976], [-9.955, 2.463, 9.976], [-6.636, 1.642, 9.976], [-3.318, 0.821, 9.976], [0.0, 0.0, 9.976], [-9.007, -0.821, 9.976], [-5.688, -1.642, 9.976], [-2.37, -2.463, 9.976], [-8.059, -4.105, 9.976], [-4.74, -4.926, 9.976], [-7.111, -7.39, 9.976], [-3.318, 7.937, 8.491], [-5.688, 5.474, 8.491], [-2.37, 4.653, 8.491], [-8.059, 3.011, 8.491], [-4.74, 2.19, 8.491], [-1.422, 1.368, 8.491], [-10.429, 0.547, 8.491], [-7.111, -0.274, 8.491], [-3.792, -1.095, 8.491], [-4.266, 11.221, 8.491], [-9.481, -2.737, 8.491], [-6.162, -3.558, 8.491], [-6.636, 8.758, 8.491], [-8.533, -6.021, 8.491], [-9.007, 6.295, 8.491], [-11.377, 3.832, 8.491], [-10.903, -1.368, 7.0], [-3.792, 6.021, 7.0], [-9.955, -4.653, 7.0], [-6.162, 3.558, 7.0], [-2.844, 2.737, 7.0], [-9.007, -7.937, 7.0], [-8.533, 1.095, 7.0], [-5.214, 0.274, 7.0], [-1.896, -0.547, 7.0], [-11.851, 1.916, 7.0], [-7.585, -2.19, 7.0], [-4.266, -3.01, 7.0], [-4.74, 9.305, 7.0], [-6.636, -5.474, 7.0], [-7.111, 6.842, 7.0], [-9.481, 4.379, 7.0]]}, "structure_after_dft": {"cell_A": [[-3.792, 13.137, 0.0], [-9.481, -9.853, 0.0], [0.0, 0.0, 29.69]], "symbols": ["Zr", "Se", "Se", "Zr", "Se", "Se", "Zr", "Se", "Se", "Zr", "Se", "Se", "Zr", "Se", "Se", "Zr", "Se", "Se", "Zr", "Se", "Se", "Zr", "Se", "Se", "Zr", "Se", "Se", "Zr", "Se", "Se", "Zr", "Se", "Se", "Zr", "Se", "Se", "Zr", "Se", "Se", "S", "S", "S", "S", "S", "S", "S", "S", "S", "S", "S", "S", "S", "S", "S", "S", "Ta", "Ta", "Ta", "Ta", "Ta", "Ta", "Ta", "Ta", "Ta", "Ta", "Ta", "Ta", "Ta", "Ta", "Ta", "Ta", "S", "S", "S", "S", "S", "S", "S", "S", "S", "S", "S", "S", "S", "S", "S", "S", "S", "S", "S", "S", "S", "S", "S", "S", "S", "S", "S", "S", "S", "S", "S", "S", "Ta", "Ta", "Ta", "Ta", "Ta", "Ta", "Ta", "Ta", "Ta", "Ta", "Ta", "Ta", "Ta", "Ta", "Ta", "Ta", "S", "S", "S", "S", "S", "S", "S", "S", "S", "S", "S", "S", "S", "S", "S", "S"], "positions_A": [[-12.153, 1.48, 20.949], [-12.161, 3.667, 22.519], [-10.263, 2.584, 19.392], [-14.054, 4.764, 20.953], [-14.054, 6.955, 22.517], [-12.161, 5.86, 19.394], [-15.941, 8.051, 20.944], [-15.936, 10.235, 22.515], [-14.037, 9.138, 19.378], [-10.257, 4.766, 20.965], [-10.264, 6.954, 22.533], [-8.371, 5.874, 19.403], [-12.15, 8.048, 20.957], [-12.154, 10.24, 22.523], [-10.247, 9.148, 19.402], [-14.043, 11.331, 20.946], [-14.046, 13.522, 22.511], [-12.138, 12.431, 19.389], [-8.359, 8.052, 20.978], [-8.36, 10.247, 22.536], [-6.468, 9.136, 19.4], [-10.255, 11.334, 20.964], [-10.257, 13.534, 22.52], [-8.356, 12.432, 19.393], [-12.152, 14.621, 20.946], [-12.151, 16.808, 22.521], [-10.254, 15.73, 19.387], [-4.566, 8.052, 20.961], [-4.564, 10.24, 22.523], [-2.67, 9.134, 19.392], [-6.467, 11.333, 20.96], [-6.468, 13.528, 22.522], [-4.579, 12.421, 19.387], [-8.362, 14.623, 20.954], [-8.356, 16.814, 22.516], [-6.467, 15.713, 19.377], [-10.255, 17.909, 20.956], [-10.249, 20.091, 22.533], [-8.36, 19.0, 19.384], [-2.878, 9.845, 16.017], [-5.256, 7.366, 16.172], [-1.907, 6.554, 16.061], [-7.547, 4.94, 16.146], [-4.241, 4.07, 16.21], [-0.96, 3.269, 16.229], [-9.939, 2.462, 15.938], [-6.602, 1.618, 16.054], [-3.3, 0.83, 16.209], [0.02, 0.021, 16.05], [-9.003, -0.844, 15.963], [-5.65, -1.674, 16.16], [-2.4, -2.466, 16.165], [-8.036, -4.15, 16.186], [-4.741, -4.936, 16.286], [-7.093, -7.342, 16.175], [-3.483, 7.806, 14.616], [-5.548, 5.414, 14.665], [-2.382, 4.498, 14.636], [-7.902, 3.134, 14.626], [-4.591, 2.21, 14.624], [-1.515, 1.469, 14.632], [-10.545, 0.452, 14.481], [-6.918, -0.376, 14.6], [-3.74, -0.996, 14.66], [-4.465, 11.292, 14.626], [-9.4, -2.942, 14.647], [-6.066, -3.668, 14.659], [-6.803, 8.705, 14.655], [-8.656, -6.045, 14.671], [-8.978, 6.428, 14.654], [-11.338, 4.047, 14.624], [-10.927, -1.465, 13.131], [-3.767, 5.959, 13.09], [-9.971, -4.709, 13.097], [-6.088, 3.557, 13.1], [-2.83, 2.732, 13.01], [-9.032, -7.921, 13.111], [-8.492, 1.086, 13.22], [-5.166, 0.293, 13.091], [-1.925, -0.493, 13.085], [-11.892, 1.959, 13.17], [-7.557, -2.244, 13.156], [-4.264, -2.99, 13.163], [-4.789, 9.302, 13.184], [-6.663, -5.492, 13.165], [-7.08, 6.814, 13.17], [-9.437, 4.416, 13.149], [-2.844, 9.853, 10.187], [-5.214, 7.39, 10.187], [-1.896, 6.568, 10.187], [-7.585, 4.926, 10.187], [-4.266, 4.105, 10.187], [-0.948, 3.284, 10.187], [-9.955, 2.463, 10.187], [-6.636, 1.642, 10.187], [-3.318, 0.821, 10.187], [0.0, 0.0, 10.187], [-9.007, -0.821, 10.187], [-5.688, -1.642, 10.187], [-2.37, -2.463, 10.187], [-8.059, -4.105, 10.187], [-4.74, -4.926, 10.187], [-7.111, -7.39, 10.187], [-3.318, 7.937, 8.695], [-5.688, 5.474, 8.695], [-2.37, 4.653, 8.695], [-8.059, 3.011, 8.695], [-4.74, 2.19, 8.695], [-1.422, 1.368, 8.695], [-10.429, 0.547, 8.695], [-7.111, -0.274, 8.695], [-3.792, -1.095, 8.695], [-4.266, 11.221, 8.695], [-9.481, -2.737, 8.695], [-6.162, -3.558, 8.695], [-6.636, 8.758, 8.695], [-8.533, -6.021, 8.695], [-9.007, 6.295, 8.695], [-11.377, 3.832, 8.695], [-10.903, -1.368, 7.198], [-3.792, 6.021, 7.198], [-9.955, -4.653, 7.198], [-6.162, 3.558, 7.198], [-2.844, 2.737, 7.198], [-9.007, -7.937, 7.198], [-8.533, 1.095, 7.198], [-5.214, 0.274, 7.198], [-1.896, -0.547, 7.198], [-11.851, 1.916, 7.198], [-7.585, -2.19, 7.198], [-4.266, -3.01, 7.198], [-4.74, 9.305, 7.198], [-6.636, -5.474, 7.198], [-7.111, 6.842, 7.198], [-9.481, 4.379, 7.198]]}}], "notes_on_the_results": {"notes": ["in the first cell, the contact's top layer has distorted, by up to 0.19 Å, as in a charge density wave that fits this cell or by the sheet's pull, while the slab's bottom was held flat, so the barriers include any change that this makes in the contact", "in the second cell, the contact's top layer has distorted, by up to 0.23 Å, as in a charge density wave that fits this cell or by the sheet's pull, while the slab's bottom was held flat, so the barriers include any change that this makes in the contact"]}, "run_times": ["starting structure from the learned potential PET-MAD, 2 runs (75 to 135 atoms): 49 to 112 s each on 16 vCPUs (AMD EPYC).", "r²SCAN+rVV10 relaxation in our DFT code (75 atoms): 1,513 s on 16 vCPUs (Intel Xeon).", "r²SCAN+rVV10 single point in our DFT code, 2 runs (75 to 135 atoms): 61 to 241 s each on 60 vCPUs (AMD EPYC, Intel Xeon).", "r²SCAN+rVV10 single points on the whole and its two parts in our DFT code (75 atoms): 112 s on 16 vCPUs (AMD EPYC).", "r²SCAN+rVV10 relaxation in our DFT code (135 atoms): 1,654 s on 60 vCPUs (AMD EPYC).", "r²SCAN+rVV10 single points on the whole and its two parts in our DFT code (135 atoms): 364 s on 60 vCPUs (Intel Xeon).", "single point in r²SCAN+rVV10, in our DFT code (54 atoms): 544 s on 16 vCPUs (Intel Xeon).", "single point in r²SCAN+rVV10, in our DFT code (96 atoms): 306 s on 32 vCPUs (AMD EPYC)."]}